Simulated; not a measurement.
{"formula": "BaNiCuGa", "space_group": "R3m", "property": "optical response and colour of a metal", "method": {"name": "r²SCAN", "program": "dft", "known_error": "In our tests on 21 metals, its reflectance near 633 nm missed the measured one by 4 percentage points in the median, but by 19 to 28 in copper, TiN and AuAl₂, and in an earlier test by 38 in VN."}, "notes": ["The spectrum is that of independent particles, without local fields or spin–orbit coupling. The free electrons' damping isn't calculated, but taken as 0.1 eV. The transitions between bands are smeared by 0.1 eV, and their lifetimes, which would smooth peaks and dips, are left out.", "A reflectance is a flat surface's at normal incidence, and the colour is that of its mirror reflection in daylight. They and ε are means over polarisations. The film is free-standing and has that mean ε, and the sunlight is AM1.5G. The sphere is far smaller than the wavelength, and a value for a range is a mean over photon energy.", "r²SCAN puts the filled d bands of Cu too high, so any transitions from them begin too low, in a true metal by some tenths of an eV.", "The lowest plasmon is taken as the first energy at which ε₁ rises through zero with an ε₂ under 2, or under 5 if that zero is sharp. The strongest peak of energy loss can lie far higher. Over 8 eV ε₁ often grazes zero, so the plasmon can be many eV wide, and another zero could have counted. Its energy hasn't been tested against measurement."], "structure": {"cell": {"a": 4.233, "c": 16.716}, "sites": [["Ba", "3a", 0, 0, 0], ["Ni", "3a", 0, 0, 0.1837], ["Cu", "3a", 0, 0, 0.8155], ["Ga", "3a", 0, 0, 0.5066]], "relaxed_in": "r²SCAN", "starting_structure": "a calculated one from the Alexandria database"}, "values": {"unscreened_plasma_energy_of_free_electrons_eV": 4.78, "least_unscreened_plasma_energy_over_polarisations_eV": 2.42, "polarisation_of_plasmon_and_onset": "across c", "lowest_plasmon_eV": 10.34, "interband_onset_eV": null, "reflectance_percent": {"450 nm": 49, "550 nm": 55, "633 nm": 56, "650 nm": 55}, "permittivity_at_633_nm": {"ε1": -3.7, "ε2": 13}, "interband_ε2": {"0.5 eV": 28, "0.75 eV": 21, "1 eV": 17, "1.25 eV": 14, "1.5 eV": 11, "2 eV": 12, "3 eV": 5.5, "5 eV": 4.3}, "plasmonic_quality_−ε1/ε2_at_633_nm": 0.29, "colour_CIELAB": {"L*": 79, "a*": -2, "b*": 7, "C*": 7}, "sunlight_absorbed_by_an_opaque_piece_percent": 42, "daylight_through_a_10_nm_film_percent": 38, "width_of_hyperbolic_range_eV": 0.0, "absorption_of_a_small_sphere_in_water_um2_per_um3": {"400 to 700 nm": 29, "700 to 1350 nm": 6.7}, "mean_interband_ε2_from_800_to_2500_nm": 17}, "ground_state": {"method": "r²SCAN", "program": "dft", "energy_above_hull_meV_per_atom": 11, "magnetic_order": "none"}, "notes_on_the_results": {"notes": ["The free electrons' plasma energy is 4.78 eV (5.6 across c and 2.4 along c). The plasmon is given for light polarised across c, where the crystal conducts best. That polarisation's ε₁ first rises through zero at 3.54 eV, but with an ε₂ of 4.3 that is too damped to count as a plasmon. With such a loss a zero counts only if its width is under a fifth of its energy, and this one's width is 1.00 eV. The lowest zero that is sharp, or has little loss, is the plasmon at 10.34 eV.", "Up to 8 eV, the mean ε₂ of the transitions between bands has local peaks of 7.3 at 4.0 eV and 5.4 at 5.7 eV. For light polarised across c, the ε₂ of the transitions between bands is already over 1 at 0.3 eV, the lowest energy that is looked at, so no onset is given. A clear window, in which it stays under 1 just above the plasmon, is looked for only where the plasmon lies under 5 eV.", "At 633 nm, by axis, ε is −8.2 + 12i across c and 5.3 + 13i along c. Depending on the polarisation, it reflects 63% across c and 42% along c, a contrast of 21 points.", "Between 0.5 and 5 eV, a small sphere of it in water absorbs with its most prominent peak at 4.87 eV, where its cross-section for each volume is 90 μm² per μm³ and ε is −1.5 + 3.7i for the polarisation that absorbs most. The sphere's plasmon needs ε₁ near −3.5 and a small ε₂.", "From 0.54 eV to 3.54 eV, ε₁ is negative for one polarisation and positive for another, and that is the widest of several such stretches. But to count as hyperbolic it has to be larger in size than ε₂ in both, and no such range is 0.05 eV wide. Within that stretch it comes nearest at 1.52 eV, where ε is −13 + 13i across c and 8.6 + 10i along c."]}, "run_times": {"this_property": ["r²SCAN single point with independent-particle optics (4 atoms, 700 k-points, 175-point k-mesh for the optics, 67 bands, k·p interpolation between the k-points): 43 s on 4 vCPUs (AMD EPYC)."]}}